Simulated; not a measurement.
{"formula": "Na3Sr2PaTe6", "space_group": "C2/m", "property": "electric field gradients and quadrupole couplings", "method": {"name": "r²SCAN+rVV10", "program": "dft", "known_error": "In our tests on 74 crystals, 83 quadrupole couplings of various elements lay typically 10% from the measured ones, and within 25% four times in five, though small ones can be far off."}, "notes": ["The gradients are for atoms at rest. Vzz is the tensor's principal value of largest size. A coupling is the size of eQVzz/h, for the isotope's tabulated quadrupole moment Q (Stone, IAEA, INDC(NDS)-0833, 2021). A site's number counts its element's sites in the structure's order. The gradients are calculated with harder PAW data than usual, which can change the gradients at elements other than Pa by about a tenth.", "Spin–orbit coupling is left out, which can move the gradients at and beside Pa and Te. In our tests it moved some heavy elements' by next to nothing, and Bi's in Bi₂Se₃ by over half.", "The remaining notes are on the crystal's structure and ground state.", "Few compounds of Pa have been made, so a missing competing phase is likelier than usual.", "The gap in r²SCAN+rVV10 is typically 20 to 30% too narrow, by our tests.", "With spin–orbit coupling a gap in r²SCAN+rVV10 is usually too narrow, so it needn't be nearer the real one than the gap without."], "caution": "Some of these results are doubtful; see the notes after them.", "values": {"sites": {"Na1": {"Vzz_1e21_V_per_m2": 0.69, "asymmetry": 0.2, "isotope": "23Na", "quadrupole_coupling_size_MHz": 1.72, "highest_NQR_line_MHz": 0.868}, "Na2": {"Vzz_1e21_V_per_m2": -0.32, "asymmetry": 0.26, "isotope": "23Na", "quadrupole_coupling_size_MHz": 0.805, "highest_NQR_line_MHz": 0.407}, "Sr": {"Vzz_1e21_V_per_m2": 1.02, "asymmetry": 0.17, "isotope": "87Sr", "quadrupole_coupling_size_MHz": 7.51, "highest_NQR_line_MHz": 1.25}, "Pa": {"Vzz_1e21_V_per_m2": -3.72, "asymmetry": 0.56, "Vzz_axis": "at 15° to its shortest bond (to Te)"}, "Te1": {"Vzz_1e21_V_per_m2": -2.59, "asymmetry": 0.85}, "Te2": {"Vzz_1e21_V_per_m2": 3.53, "asymmetry": 0.59}}}, "structure": {"cell": {"a": 7.967, "b": 13.794, "c": 7.816, "beta": 110.04}, "sites": [["Na", "2a", 0, 0, 0], ["Na", "4g", 0, 0.328, 0], ["Sr", "4h", 0, 0.1664, 0.5], ["Pa", "2d", 0, 0.5, 0.5], ["Te", "4i", 0.2745, 0, 0.7406], ["Te", "8j", 0.2355, 0.3457, 0.7441]], "relaxed_in": "r²SCAN+rVV10", "starting_structure": "a calculated one from the Alexandria database"}, "ground_state": {"method": "r²SCAN+rVV10", "program": "dft", "energy_above_hull_meV_per_atom": 1, "magnetic_order": "none"}, "notes_on_the_results": {"notes": ["Where the asymmetry is near 1, Vzz's sign and axis say little."]}, "run_times": {"this_property": ["r²SCAN+rVV10 single point with electric field gradients (12 atoms, 96 k-points, 800 eV cutoff): 52 s on 16 vCPUs (Intel Xeon)."]}}